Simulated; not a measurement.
{"formula": "Y2GeO4(CO3)", "space_group": "P-1", "property": "relaxed structure and formation energy", "method": {"name": "r²SCAN", "program": "dft", "known_error": "On oxides and halides in our tests, it missed measured formation enthalpies by 0.07 eV per atom and volumes by 1% on average. Its competing phases and elements may have used any of our builds. Put on one zero, their energies agreed within 0.13 meV per atom in nine of ten, but about one magnetic run in fifty ended in another state."}, "notes": ["A learned potential took the relaxation's first steps, and DFT finished it. No distortion of lower symmetry was looked for, except any that an order of spins or orbitals brings, so the crystal may be unstable against one.", "The hull is built from a list of measured and predicted phases of these elements, in the same method. Most of those were relaxed by a learned potential and then loosely by DFT, which in a few left the potential's cell as it was.", "In our tests the cohesive energies of 22 transition metals missed by 0.4 eV per atom on average, and a compound carries its elements' errors in proportion.", "A label such as Y1 counts that element's sites, in the structure's order.", "Our list of phases has no other structure of this formula, so none was compared.", "The gap in r²SCAN is typically 20 to 30% too narrow, by our tests."], "structure": {"cell": {"a": 6.566, "b": 6.703, "c": 6.729, "alpha": 96.78, "beta": 116, "gamma": 92.9}, "sites": [["Y", "2i", 0.2474, 0.3273, 0.3186], ["Y", "2i", 0.2508, 0.0862, 0.8001], ["Ge", "2i", 0.2368, 0.8376, 0.2547], ["C", "2i", 0.3041, 0.5878, 0.7693], ["O", "2i", 0.039, 0.2477, 0.9514], ["O", "2i", 0.1578, 0.712, 0.7543], ["O", "2i", 0.163, 0.0242, 0.4166], ["O", "2i", 0.234, 0.402, 0.669], ["O", "2i", 0.3744, 0.6569, 0.4118], ["O", "2i", 0.3974, 0.9769, 0.1586], ["O", "2i", 0.4821, 0.354, 0.1228]], "relaxed_in": "r²SCAN", "before_relaxation": {"source": "a guess, made by putting other elements into another crystal's structure, and relaxing or resizing it with learned potentials", "space_group": "P-1", "cell": {"a": 6.557, "b": 6.709, "c": 6.733, "alpha": 96.67, "beta": 116.07, "gamma": 92.97}, "sites": [["Y", "2i", 0.2462, 0.3266, 0.3185], ["Y", "2i", 0.2489, 0.086, 0.7996], ["Ge", "2i", 0.2377, 0.837, 0.2544], ["C", "2i", 0.3036, 0.5873, 0.7693], ["O", "2i", 0.0384, 0.2481, 0.9518], ["O", "2i", 0.1576, 0.7121, 0.7546], ["O", "2i", 0.1621, 0.0225, 0.4158], ["O", "2i", 0.2325, 0.4022, 0.6688], ["O", "2i", 0.3751, 0.6559, 0.4115], ["O", "2i", 0.3982, 0.9772, 0.1585], ["O", "2i", 0.4821, 0.3547, 0.123]]}}, "values": {"formation_energy_eV_per_atom": -2.767, "energy_above_hull_meV_per_atom": 0, "cohesive_energy_eV_per_atom": 6.37, "band_gap_eV": 5.02, "gap_is_direct": true, "least_direct_gap_eV": 5.02, "density_g_per_cm3": 4.74, "volume_Å3_per_atom": 11.94, "magnetic_order": "none", "dimensions_of_bonding": 3, "is_polar": false, "nearest_neighbours_Å": {"C–O": 1.28, "Ge–O": 1.73, "Y–O": 2.22}, "neighbours": {"Y1": "8 O (7 at 2.22 to 2.48 and 1 at 2.87 Å)", "Y2": "8 O at 2.27 to 2.50 Å", "Ge": "4 O (1 at 1.73, 2 at 1.74 and 1 at 1.79 Å) [GeO₄ tetrahedron, angles 97 to 115°]", "C": "3 O (2 at 1.28 and 1 at 1.30 Å)", "O1 and O5": "1 Ge at 1.73 to 1.74 Å and 2 Y at 2.22 to 2.33 Å", "O2, O4 and O7": "1 C at 1.28 to 1.30 Å and 2 Y at 2.38 to 2.50 Å", "O3": "1 Ge at 1.79 Å and 3 Y (1 at 2.32, 1 at 2.36 and 1 at 2.47 Å)", "O6": "1 Ge at 1.74 Å and 3 Y (1 at 2.27, 1 at 2.40 and 1 at 2.87 Å)"}, "shortest_distances_of_other_pairs_Å": {"Y–Ge": 3.13, "Y–C": 3.17, "Y–Y": 3.56, "Ge–Ge": 3.89}, "lowest_mixture_of_other_formulas": [{"formula": "Y2Ge2O7", "space_group": "Fd-3m", "share_of_atoms": 0.5, "formation_energy_eV_per_atom": -2.854, "structure_is_from": "the Materials Project"}, {"formula": "Y2(CO3)3", "space_group": "I2_13", "share_of_atoms": 0.318, "formation_energy_eV_per_atom": -2.433, "structure_is_by_analogy": true}, {"formula": "Y2O2(CO3)", "space_group": "C2/c", "share_of_atoms": 0.182, "formation_energy_eV_per_atom": -3.09, "structure_is_by_analogy": true}], "energy_above_that_mixture_meV_per_atom": -4}, "notes_on_the_results": {"notes": ["Through its 8 O, Y1 shares a face with 1 Y, edges with 3 Y and 1 Ge, and corners with 1 Y, 3 Ge and 3 C. Through its 8 O, Y2 shares a face with 1 Y, edges with 4 Y and 1 Ge, and corners with 1 Y, 3 Ge and 3 C. Through its 4 O, Ge shares edges with 2 Y, and corners with 6 Y. Through its 3 O, C shares corners with 6 Y.", "The formation energy is relative to hcp Y (ferromagnetic in r²SCAN, unlike the real metal; the moments lower that metal by about 40 meV per Y atom), diamond Ge, graphite and O₂ molecules.", "The relaxed crystal is itself among the listed phases, one built by analogy with a form of Y₂SiCO₇.", "No moments survive from a start with parallel spins.", "The band gap is direct, at Γ."]}, "run_times": {"relaxation_and_ground_state": ["The learned potential PET-MAD, first guess at the structure, which DFT may not use (22 atoms): 19 s on 4 vCPUs (AMD EPYC).", "r²SCAN single point, 2 runs (22 atoms): 11 s (48 k-points, spin-polarised) and 12 s (180 k-points) on 16 vCPUs (AMD EPYC).", "r²SCAN relaxation (22 atoms, 48 k-points, 5 steps): 12 s on 16 vCPUs (AMD EPYC).", "r²SCAN single point with band energies, 2 runs (22 atoms, 48 k-points): 6 s (bands at 7 k-points) and 12 s (bands at 142 k-points) on 16 vCPUs (AMD EPYC).", "Together these used 15 vCPU-minutes."]}}